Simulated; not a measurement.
{"series": "On CoCl₂(10-14) with one added CoCl₂ unit, one Co atom takes one Me₂amd after another", "what_changes": "their number", "about": "These values are gathered from the members' own records, and the series may have further members that aren't given here. A pair of members is compared in the methods that have both. The methods disagree on it if two put it in opposite orders, each by more than any stated margin, and it's otherwise too close to tell if one is within that margin. Signs are counted likewise. A percentage is null where the mean size is within the margin. Agreement between methods doesn't show that they're right.", "quantities": [{"quantity": "the energy to take up the last ligand from its acid, in eV", "methods_and_checks": ["A model of a step in thermal atomic layer etching. Materials and reagents are varied systematically, so this pair needn't be a known or workable etch. Each value is the energy of its equation's right side less the left, so a large positive one is a very unfavourable step. What isn't in square brackets is a gas. Each gas is the one written molecule, though some would condense or form dimers, as those of Al and Ga do strongly. Plane-wave PAW DFT, with no zero-point terms. Learned potentials proposed the structures, r²SCAN+rVV10 converged them, and any other method is a single point on those. RPBE has no dispersion term, so can put a state that dispersion binds, as it does a large adsorbed molecule, far too high. This sort missed our check against the temperatures at which chlorosilanes and TiCl₄ begin to etch fluoride powders, which tests only an order. Over 17 cases, the energy of an atom's whole removal from one flat face in r²SCAN+rVV10 put 28 of 38 like pairs (74%) in the measured order, where the mark was 75% and chance gives 50%. Those cases rest on seven slabs, and no other ligand or sort of surface was tested. With two or more ligands on the atom, one search alone can miss a far lower form. "], "members": [{"member": "1", "note": "[surface] + H(Me₂amd) → [Co with 1 Me₂amd] + HCl. It starts from a rebuilt surface, 0.15 eV below the prepared one in r²SCAN+rVV10, in which the Co atom has moved 2.9 Å and has 4 Cl as neighbours. In r²SCAN+rVV10 another spin of the surface lies within 0.3 eV, which the other methods didn't calculate and may prefer. With 1 Me₂amd, the Co atom has moved 3.9 Å from its place in the rebuilt surface. Me₂amd is N,N'-dimethylacetamidinate. HSE06-D3(BJ) and rev-vdW-DF2 are less sure here.", "r²SCAN+rVV10": -0.35, "HSE06-D3(BJ)": -0.34, "rev-vdW-DF2": -0.4, "RPBE": 0.3, "ωB97M-V": -0.49}, {"member": "2", "note": "[Co with 1 Me₂amd] + H(Me₂amd) → [Co with 2 Me₂amd] + HCl. It starts from a rebuilt surface, 0.15 eV below the prepared one in r²SCAN+rVV10, in which the Co atom has moved 2.9 Å and has 4 Cl as neighbours. In r²SCAN+rVV10 another spin of the surface lies within 0.3 eV, which the other methods didn't calculate and may prefer. With 1 Me₂amd, the Co atom has moved 3.9 Å from its place in the rebuilt surface. The Co ion's spin changes, on which methods differ much. Me₂amd is N,N'-dimethylacetamidinate. HSE06-D3(BJ) and rev-vdW-DF2 are less sure here.", "r²SCAN+rVV10": -0.13, "HSE06-D3(BJ)": 0.33, "rev-vdW-DF2": -0.63, "RPBE": 0.53}], "agreement": {"margin": 0.03, "all methods but RPBE": {"on_each_member's_sign": {"agree": 1, "disagree": 1}, "on_each_pair's_order": {"agree": 0, "disagree": 1}}, "all methods": {"on_each_member's_sign": {"agree": 0, "disagree": 2}, "on_each_pair's_order": {"agree": 0, "disagree": 1}}, "HSE06-D3(BJ) against r²SCAN+rVV10": {"on_each_member's_sign": {"agree": 1, "disagree": 1}, "on_each_pair's_order": {"agree": 1, "disagree": 0}, "mean_difference": 0.235, "mean_absolute_difference_as_percent_of_the_mean_size": 97.9, "mean_absolute_difference_in_changes_between_members_as_percent_of_their_mean_size": 204.5}, "rev-vdW-DF2 against r²SCAN+rVV10": {"on_each_member's_sign": {"agree": 2, "disagree": 0}, "on_each_pair's_order": {"agree": 0, "disagree": 1}, "mean_difference": -0.275, "mean_absolute_difference_as_percent_of_the_mean_size": 114.6, "mean_absolute_difference_in_changes_between_members_as_percent_of_their_mean_size": 204.5}, "RPBE against r²SCAN+rVV10": {"on_each_member's_sign": {"agree": 0, "disagree": 2}, "on_each_pair's_order": {"agree": 1, "disagree": 0}, "mean_difference": 0.655, "mean_absolute_difference_as_percent_of_the_mean_size": 272.9, "mean_absolute_difference_in_changes_between_members_as_percent_of_their_mean_size": 4.5}}}, {"quantity": "the energy for the atom to leave with its ligands, in eV", "methods_and_checks": ["A model of a step in thermal atomic layer etching. Materials and reagents are varied systematically, so this pair needn't be a known or workable etch. Each value is the energy of its equation's right side less the left, so a large positive one is a very unfavourable step. What isn't in square brackets is a gas. Each gas is the one written molecule, though some would condense or form dimers, as those of Al and Ga do strongly. Plane-wave PAW DFT, with no zero-point terms. Learned potentials proposed the structures, r²SCAN+rVV10 converged them, and any other method is a single point on those. RPBE has no dispersion term, so can put a state that dispersion binds, as it does a large adsorbed molecule, far too high. This sort missed our check against the temperatures at which chlorosilanes and TiCl₄ begin to etch fluoride powders, which tests only an order. Over 17 cases, the energy of an atom's whole removal from one flat face in r²SCAN+rVV10 put 28 of 38 like pairs (74%) in the measured order, where the mark was 75% and chance gives 50%. Those cases rest on seven slabs, and no other ligand or sort of surface was tested. With two or more ligands on the atom, one search alone can miss a far lower form. "], "members": [{"member": "1", "note": "[Co with 1 Me₂amd] → [vacancy] + CoCl(Me₂amd). It starts from a rebuilt surface, 0.15 eV below the prepared one in r²SCAN+rVV10, in which the Co atom has moved 2.9 Å and has 4 Cl as neighbours. In r²SCAN+rVV10 another spin of the surface lies within 0.3 eV, which the other methods didn't calculate and may prefer. With 1 Me₂amd, the Co atom has moved 3.9 Å from its place in the rebuilt surface. HSE06-D3(BJ) and rev-vdW-DF2 are less sure here.", "r²SCAN+rVV10": 2.0, "HSE06-D3(BJ)": 1.84, "rev-vdW-DF2": 1.92, "RPBE": 0.3, "ωB97M-V": 1.95}, {"member": "2", "note": "[Co with 2 Me₂amd] → [vacancy] + Co(Me₂amd)₂. It starts from a rebuilt surface, 0.15 eV below the prepared one in r²SCAN+rVV10, in which the Co atom has moved 2.9 Å and has 4 Cl as neighbours. In r²SCAN+rVV10 another spin of the surface lies within 0.3 eV, which the other methods didn't calculate and may prefer. In r²SCAN+rVV10 another spin of Co(Me₂amd)₂ lies within 0.3 eV, which the other methods didn't calculate and may prefer. HSE06-D3(BJ) and rev-vdW-DF2 are less sure here.", "r²SCAN+rVV10": 2.66, "HSE06-D3(BJ)": 2.35, "rev-vdW-DF2": 2.55, "RPBE": 0.23}], "agreement": {"margin": 0.03, "all methods but RPBE": {"on_each_member's_sign": {"agree": 2, "disagree": 0}, "on_each_pair's_order": {"agree": 1, "disagree": 0}}, "all methods": {"on_each_member's_sign": {"agree": 2, "disagree": 0}, "on_each_pair's_order": {"agree": 0, "disagree": 1}}, "HSE06-D3(BJ) against r²SCAN+rVV10": {"on_each_member's_sign": {"agree": 2, "disagree": 0}, "on_each_pair's_order": {"agree": 1, "disagree": 0}, "mean_difference": -0.235, "mean_absolute_difference_as_percent_of_the_mean_size": 10.1, "mean_absolute_difference_in_changes_between_members_as_percent_of_their_mean_size": 22.7}, "rev-vdW-DF2 against r²SCAN+rVV10": {"on_each_member's_sign": {"agree": 2, "disagree": 0}, "on_each_pair's_order": {"agree": 1, "disagree": 0}, "mean_difference": -0.095, "mean_absolute_difference_as_percent_of_the_mean_size": 4.1, "mean_absolute_difference_in_changes_between_members_as_percent_of_their_mean_size": 4.5}, "RPBE against r²SCAN+rVV10": {"on_each_member's_sign": {"agree": 2, "disagree": 0}, "on_each_pair's_order": {"agree": 0, "disagree": 1}, "mean_difference": -2.06, "mean_absolute_difference_as_percent_of_the_mean_size": 88.6, "mean_absolute_difference_in_changes_between_members_as_percent_of_their_mean_size": 110.6}}}, {"quantity": "the energy of the whole removal from this site, in eV", "methods_and_checks": ["A model of a step in thermal atomic layer etching. Materials and reagents are varied systematically, so this pair needn't be a known or workable etch. Each value is the energy of its equation's right side less the left, so a large positive one is a very unfavourable step. What isn't in square brackets is a gas. Each gas is the one written molecule, though some would condense or form dimers, as those of Al and Ga do strongly. Plane-wave PAW DFT, with no zero-point terms. Learned potentials proposed the structures, r²SCAN+rVV10 converged them, and any other method is a single point on those. RPBE has no dispersion term, so can put a state that dispersion binds, as it does a large adsorbed molecule, far too high. This sort missed our check against the temperatures at which chlorosilanes and TiCl₄ begin to etch fluoride powders, which tests only an order. Over 17 cases, the energy of an atom's whole removal from one flat face in r²SCAN+rVV10 put 28 of 38 like pairs (74%) in the measured order, where the mark was 75% and chance gives 50%. Those cases rest on seven slabs, and no other ligand or sort of surface was tested. With two or more ligands on the atom, one search alone can miss a far lower form. "], "members": [{"member": "1", "note": "[surface] + H(Me₂amd) → [vacancy] + CoCl(Me₂amd) + HCl. It starts from a rebuilt surface, 0.15 eV below the prepared one in r²SCAN+rVV10, in which the Co atom has moved 2.9 Å and has 4 Cl as neighbours. HSE06-D3(BJ) and rev-vdW-DF2 are less sure here.", "r²SCAN+rVV10": 1.65, "HSE06-D3(BJ)": 1.5, "rev-vdW-DF2": 1.52, "RPBE": 0.6, "ωB97M-V": 1.45}, {"member": "2", "note": "[surface] + 2 H(Me₂amd) → [vacancy] + Co(Me₂amd)₂ + 2 HCl. It starts from a rebuilt surface, 0.15 eV below the prepared one in r²SCAN+rVV10, in which the Co atom has moved 2.9 Å and has 4 Cl as neighbours. In r²SCAN+rVV10 another spin of Co(Me₂amd)₂ lies within 0.3 eV, which the other methods didn't calculate and may prefer. The Co ion's spin changes, on which methods differ much. HSE06-D3(BJ) and rev-vdW-DF2 are less sure here.", "r²SCAN+rVV10": 2.18, "HSE06-D3(BJ)": 2.33, "rev-vdW-DF2": 1.52, "RPBE": 1.05, "ωB97M-V": 2.3}], "agreement": {"margin": 0.03, "all methods but RPBE": {"on_each_member's_sign": {"agree": 2, "disagree": 0}, "on_each_pair's_order": {"agree": 0, "disagree": 0, "too_close_to_tell": 1}}, "all methods": {"on_each_member's_sign": {"agree": 2, "disagree": 0}, "on_each_pair's_order": {"agree": 0, "disagree": 0, "too_close_to_tell": 1}}, "HSE06-D3(BJ) against r²SCAN+rVV10": {"on_each_member's_sign": {"agree": 2, "disagree": 0}, "on_each_pair's_order": {"agree": 1, "disagree": 0}, "mean_difference": 0.0, "mean_absolute_difference_as_percent_of_the_mean_size": 7.8, "mean_absolute_difference_in_changes_between_members_as_percent_of_their_mean_size": 56.6}, "rev-vdW-DF2 against r²SCAN+rVV10": {"on_each_member's_sign": {"agree": 2, "disagree": 0}, "on_each_pair's_order": {"agree": 0, "disagree": 0, "too_close_to_tell": 1}, "mean_difference": -0.395, "mean_absolute_difference_as_percent_of_the_mean_size": 20.6, "mean_absolute_difference_in_changes_between_members_as_percent_of_their_mean_size": 100.0}, "ωB97M-V against r²SCAN+rVV10": {"on_each_member's_sign": {"agree": 2, "disagree": 0}, "on_each_pair's_order": {"agree": 1, "disagree": 0}, "mean_difference": -0.04, "mean_absolute_difference_as_percent_of_the_mean_size": 8.4, "mean_absolute_difference_in_changes_between_members_as_percent_of_their_mean_size": 60.4}, "RPBE against r²SCAN+rVV10": {"on_each_member's_sign": {"agree": 2, "disagree": 0}, "on_each_pair's_order": {"agree": 1, "disagree": 0}, "mean_difference": -1.09, "mean_absolute_difference_as_percent_of_the_mean_size": 56.9, "mean_absolute_difference_in_changes_between_members_as_percent_of_their_mean_size": 15.1}}}, {"quantity": "the energy of the whole removal from the bulk crystal, in eV", "methods_and_checks": ["A model of a step in thermal atomic layer etching. Materials and reagents are varied systematically, so this pair needn't be a known or workable etch. Each value is the energy of its equation's right side less the left, so a large positive one is a very unfavourable step. What isn't in square brackets is a gas. Each gas is the one written molecule, though some would condense or form dimers, as those of Al and Ga do strongly. Plane-wave PAW DFT, with no zero-point terms. Learned potentials proposed the structures, r²SCAN+rVV10 converged them, and any other method is a single point on those. RPBE has no dispersion term, so can put a state that dispersion binds, as it does a large adsorbed molecule, far too high. This sort missed our check against the temperatures at which chlorosilanes and TiCl₄ begin to etch fluoride powders, which tests only an order. Over 17 cases, the energy of an atom's whole removal from one flat face in r²SCAN+rVV10 put 28 of 38 like pairs (74%) in the measured order, where the mark was 75% and chance gives 50%. Those cases rest on seven slabs, and no other ligand or sort of surface was tested. With two or more ligands on the atom, one search alone can miss a far lower form. "], "members": [{"member": "1", "note": "[Co's share of the crystal] + H(Me₂amd) → CoCl(Me₂amd) + HCl.", "r²SCAN+rVV10": 2.39, "HSE06-D3(BJ)": 2.47, "rev-vdW-DF2": 1.96, "RPBE": 1.0, "ωB97M-V": 2.5}, {"member": "2", "note": "[Co's share of the crystal] + 2 H(Me₂amd) → Co(Me₂amd)₂ + 2 HCl. In r²SCAN+rVV10 another spin of Co(Me₂amd)₂ lies within 0.3 eV, which the other methods didn't calculate and may prefer. The Co ion's spin changes, on which methods differ much.", "r²SCAN+rVV10": 2.92, "HSE06-D3(BJ)": 3.3, "rev-vdW-DF2": 1.96, "RPBE": 1.45, "ωB97M-V": 3.34}], "agreement": {"margin": 0.03, "all methods but RPBE": {"on_each_member's_sign": {"agree": 2, "disagree": 0}, "on_each_pair's_order": {"agree": 0, "disagree": 0, "too_close_to_tell": 1}}, "all methods": {"on_each_member's_sign": {"agree": 2, "disagree": 0}, "on_each_pair's_order": {"agree": 0, "disagree": 0, "too_close_to_tell": 1}}, "HSE06-D3(BJ) against r²SCAN+rVV10": {"on_each_member's_sign": {"agree": 2, "disagree": 0}, "on_each_pair's_order": {"agree": 1, "disagree": 0}, "mean_difference": 0.23, "mean_absolute_difference_as_percent_of_the_mean_size": 8.7, "mean_absolute_difference_in_changes_between_members_as_percent_of_their_mean_size": 56.6}, "rev-vdW-DF2 against r²SCAN+rVV10": {"on_each_member's_sign": {"agree": 2, "disagree": 0}, "on_each_pair's_order": {"agree": 0, "disagree": 0, "too_close_to_tell": 1}, "mean_difference": -0.695, "mean_absolute_difference_as_percent_of_the_mean_size": 26.2, "mean_absolute_difference_in_changes_between_members_as_percent_of_their_mean_size": 100.0}, "ωB97M-V against r²SCAN+rVV10": {"on_each_member's_sign": {"agree": 2, "disagree": 0}, "on_each_pair's_order": {"agree": 1, "disagree": 0}, "mean_difference": 0.265, "mean_absolute_difference_as_percent_of_the_mean_size": 10.0, "mean_absolute_difference_in_changes_between_members_as_percent_of_their_mean_size": 58.5}, "RPBE against r²SCAN+rVV10": {"on_each_member's_sign": {"agree": 2, "disagree": 0}, "on_each_pair's_order": {"agree": 1, "disagree": 0}, "mean_difference": -1.43, "mean_absolute_difference_as_percent_of_the_mean_size": 53.9, "mean_absolute_difference_in_changes_between_members_as_percent_of_their_mean_size": 15.1}}}]}